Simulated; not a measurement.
{"material": "P2₁3 CoSi(110) on P6₃/mmc TaS₂(0001)", "family": "joints between two conductors", "design": {"substrate": "TaS2", "film": "CoSi", "fit": 1}, "method": "One abrupt interface between two stoichiometric slabs in vacuum, at 0 K, with the film strained to the substrate. Indices are on the axes of each space group's standard setting. Each crystal was relaxed beforehand in r²SCAN+rVV10 in VASP. The learned potential PET-MAD ranked its faces and endings, and with D3 chose the arrangement, and but for magnetic metals and some other magnets set the film's thinning and inner displacements and each slab's far face, which DFT holds as they are. r²SCAN+rVV10 in our DFT code (PAW, 480 eV, dipole correction) relaxed up to 6 Å on each side of the interface, and the same atoms of each slab alone, for up to three pairs of endings. The values are those of the pair with the highest work of separation less the cost of its two cuts, which is the potential's less what the bare slabs gain in DFT.", "check_against_measurements": {"summary": "The works were compared with published values for 30 pairs. The 6 pairs of solid elements, whose values rest on estimated surface energies, were 0.27 J/m² off (root mean square), but the 24 of a metal on a carbide, nitride or boride, mostly measured as liquid drops and then raised by 28% (the median by which the solid metals' calculated surface energies exceed their liquids' measured surface tensions), were 1.3 J/m² too high on average, and their differences hardly beat predicting none (1.15 against 1.26 J/m²). The work functions of 41 faces, nearly all of elements, were 0.31 eV off, and 0.11 eV too low on average. Works between other compounds, and the distance, are unchecked. About a fifth of the library was added after this comparison: most of its magnets, ordered alloys and semimetals, every crystal of over 24 atoms, and those with Pr, Nd or a noble gas.", "properties": {"work of separation": {"bar": "missed, with an error in a change of 1.18 J/m², against a bar of 0.45 and 1.44 for predicting no change", "least_change_taken_as_resolved": "1.45 J/m²"}, "contact potential": {"bar": "missed, with an error in a change of 0.41 eV, against a bar of 0.30 and 0.82 for predicting no change", "least_change_taken_as_resolved": "0.45 eV"}}}, "warnings": ["Nothing tests how far the two crystals would react in time, or whether this interface could be grown. Other faces, endings or oxygen contents can give very different values."], "substrate": {"formula": "TaS2", "space_group": "P6_3/mmc", "lattice_lengths_A": [3.322, 3.322, 12.152], "face": "(0001)", "cells_in_the_ending": 1, "outer_planes_before_relaxing": "S, Ta at 1.6 Å", "on_the_relaxed_bare_face": "each element's outermost atom lies at a depth of 0.0 Å for S and 1.6 Å for Ta", "bare_work_function_eV": 6.13}, "film": {"formula": "CoSi", "space_group": "P2_13", "lattice_lengths_A": [4.376, 4.376, 4.376], "face": "(110)", "cells_in_the_ending": 1, "outer_planes_before_relaxing": "Si, CoSi at 0.6 Å, Co₂ at 1.4 Å, CoSi at 2.1 Å", "on_the_relaxed_bare_face": "each element's outermost atom lies at a depth of 0.0 Å for Si and 0.6 Å for Co", "note": "The lattice lengths are the unstrained crystal's, and the bare levels the strained film's.", "bare_work_function_eV": 5.07}, "fit": "4 cells of CoSi(110) on 11 of TaS₂(0001), with [001] along [5-4-10], in 105.1 Å² and 194 atoms; the film is strained by +1.7% and −4.6% in the plane and +1.3% along its normal", "values": {"work_of_separation_J_per_m2": 0.88, "shortest_distance_across_A": 2.16, "contact_potential_eV": -1.06}, "standard_errors": {}, "definitions": {"work_of_separation_J_per_m2": "The energy to part the interface into two relaxed slabs, with the film still strained.", "shortest_distance_across_A": "The shortest distance between an atom of the substrate and one of the film.", "contact_potential_eV": "The film's work function less the substrate's, on the bare faces that join."}, "search": ["the learned potential PET-MAD, with D3's dispersion, relaxed 32 placings, and has a work of separation of 1.12 J/m² for this one", "TaS₂ ends, before relaxing and in one cell of its face, in S, Ta at 1.6 Å", "CoSi ends, before relaxing and in one cell of its face, in Si, CoSi at 0.6 Å, Co₂ at 1.4 Å, CoSi at 2.1 Å", "CoSi is chiral, and the search may have laid it in either hand"], "other_endings": [], "bonding": "shortest distance across 2.16 Å (Si–S, the film's atom first); contacts within 1.17 times their covalent radii and 0.7 Å of both atoms' shortest: Si–S 6.7 per nm² at 2.16–2.49 Å, Co–S 3.8 per nm² at 2.29–2.43 Å", "structure": {"cell_A": [[-1.661, 8.631, 0.0], [-11.627, -2.877, 0.0], [0.0, 0.0, 36.0]], "symbols": "S Ta S S Ta S S Ta S S Ta S S Ta S S Ta S S Ta S S Ta S S Ta S S Ta S S Ta S S Ta S S Ta S S Ta S S Ta S S Ta S S Ta S S Ta S S Ta S S Ta S S Ta S S Ta S Si Co Si Co Co Co Si Si Si Co Si Co Co Co Si Si Si Co Si Co Co Co Si Si Si Co Si Co Co Co Si Si Si Co Si Co Co Co Si Si Si Co Si Co Co Co Si Si Si Co Si Co Co Co Si Si Si Co Si Co Co Co Si Si Si Co Si Co Co Co Si Si Si Co Si Co Co Co Si Si Si Co Si Co Co Co Si Si Si Co Si Co Co Co Si Si Si Co Si Co Co Co Si Si Si Co Si Co Co Co Si Si Si Co Si Co Co Co Si Si Si Co Si Co Co Co Si Si", "substrate_atoms": 66, "positions_from_the_learned_potential_A": [[-9.97, 1.92, 6.53], [-9.97, 0.01, 8.09], [-9.97, 1.93, 9.64], [-8.3, 0.96, 12.56], [-9.98, 0.01, 14.11], [-8.24, 0.98, 15.53], [-11.63, 4.8, 6.53], [-11.63, 2.88, 8.09], [-11.63, 4.81, 9.64], [-9.98, 3.82, 12.55], [-11.59, 2.92, 14.17], [-9.84, 3.83, 15.71], [-6.65, 1.92, 6.53], [-6.65, 0.01, 8.09], [-6.65, 1.93, 9.64], [-4.96, 1.04, 12.57], [-6.58, 0.02, 14.07], [-5.02, 0.99, 15.75], [-8.31, 4.8, 6.53], [-8.31, 2.88, 8.09], [-8.31, 4.81, 9.64], [-6.57, 3.84, 12.5], [-8.24, 2.93, 14.02], [-6.64, 3.89, 15.63], [-8.31, -0.95, 6.53], [-9.97, 5.76, 8.09], [-8.31, -0.95, 9.64], [-8.31, 6.72, 12.52], [-9.98, 5.72, 14.05], [-8.32, 6.66, 15.55], [-3.33, 1.92, 6.53], [-3.32, 0.01, 8.09], [-3.32, 1.93, 9.64], [-1.68, 1.09, 12.68], [-3.37, 0.09, 14.14], [-1.74, 0.95, 15.82], [-4.99, 4.8, 6.53], [-4.99, 2.88, 8.09], [-4.98, 4.81, 9.64], [-3.27, 3.88, 12.69], [-4.97, 2.92, 14.18], [-3.35, 4.01, 15.83], [-4.99, -0.95, 6.53], [-6.65, 5.76, 8.09], [-4.98, -0.95, 9.64], [-4.97, 6.8, 12.57], [-6.63, 5.75, 14.04], [-5.09, 6.8, 15.67], [-11.63, -0.95, 6.53], [-0.0, 0.01, 8.09], [-11.63, -0.95, 9.64], [-10.01, -1.9, 12.57], [-0.04, 0.08, 14.16], [-9.93, -1.96, 15.67], [-1.67, 4.8, 6.53], [-1.66, 2.88, 8.09], [-1.66, 4.81, 9.64], [-11.66, 1.01, 12.65], [-1.64, 2.96, 14.29], [-11.47, 1.05, 15.76], [-3.33, 7.68, 6.53], [-3.32, 5.76, 8.09], [-3.32, 7.68, 9.64], [-1.65, 6.78, 12.63], [-3.34, 5.84, 14.12], [-1.7, 6.81, 15.68], [-6.07, -0.37, 29.47], [-11.84, 0.44, 28.9], [-9.79, -0.37, 28.94], [-10.61, 6.25, 28.25], [-7.82, 0.14, 28.04], [-11.19, -1.64, 27.32], [-8.56, 6.68, 27.5], [-11.01, 0.7, 26.81], [-9.1, -1.06, 26.44], [-8.94, 1.19, 25.83], [-6.93, 0.31, 25.84], [-7.65, 6.96, 25.17], [-10.75, -0.56, 24.91], [-8.28, -0.92, 24.29], [-11.44, 5.98, 24.27], [-8.1, 1.42, 23.71], [-6.22, -0.35, 23.32], [-11.85, 0.47, 22.75], [-9.82, -0.4, 22.73], [-10.54, 6.24, 22.09], [-7.83, 0.18, 21.83], [-11.18, -1.64, 21.25], [-8.52, 6.72, 21.15], [-11.02, 0.71, 20.62], [-9.13, -1.04, 20.27], [-8.96, 1.21, 19.68], [-6.83, 0.37, 19.48], [-7.58, 7.01, 19.01], [-10.7, -0.49, 18.79], [-8.28, -0.88, 18.28], [-11.49, 6.08, 18.01], [-8.17, 1.47, 17.64], [-0.26, 1.07, 29.47], [-6.02, 1.87, 28.9], [-3.97, 1.07, 28.94], [-4.79, 7.69, 28.25], [-2.01, 1.58, 28.04], [-5.38, -0.2, 27.32], [-2.75, 8.12, 27.5], [-5.2, 2.14, 26.81], [-3.29, 0.38, 26.44], [-3.13, 2.63, 25.83], [-1.12, 1.75, 25.84], [-1.84, 8.4, 25.17], [-4.93, 0.88, 24.91], [-2.47, 0.52, 24.29], [-5.63, 7.42, 24.27], [-2.29, 2.86, 23.71], [-0.4, 1.09, 23.32], [-6.03, 1.9, 22.72], [-4.01, 1.03, 22.71], [-4.74, 7.69, 22.05], [-2.03, 1.59, 21.82], [-5.37, -0.16, 21.19], [-2.72, 8.15, 21.17], [-5.2, 2.09, 20.54], [-3.33, 0.36, 20.1], [-3.13, 2.6, 19.66], [-1.06, 1.74, 19.58], [-1.78, 8.43, 19.07], [-4.86, 0.93, 18.41], [-2.31, 0.5, 17.99], [-5.58, 7.39, 17.93], [-2.14, 2.8, 17.62], [-6.9, 3.94, 29.47], [-12.67, 4.75, 28.9], [-10.62, 3.95, 28.94], [-9.78, 1.93, 28.25], [-8.65, 4.46, 28.04], [-12.02, 2.67, 27.32], [-7.73, 2.37, 27.5], [-11.84, 5.01, 26.81], [-9.93, 3.25, 26.44], [-9.77, 5.5, 25.83], [-7.76, 4.62, 25.84], [-6.82, 2.64, 25.17], [-11.58, 3.75, 24.91], [-9.11, 3.4, 24.29], [-10.61, 1.67, 24.27], [-8.93, 5.74, 23.71], [-7.05, 3.96, 23.32], [-12.68, 4.78, 22.75], [-10.65, 3.91, 22.72], [-9.72, 1.94, 22.07], [-8.67, 4.49, 21.81], [-12.02, 2.67, 21.22], [-7.7, 2.4, 21.16], [-11.83, 5.02, 20.62], [-9.96, 3.27, 20.17], [-9.76, 5.52, 19.67], [-7.74, 4.64, 19.51], [-6.85, 2.65, 18.98], [-11.58, 3.83, 18.73], [-9.23, 3.5, 17.93], [-10.74, 1.7, 18.0], [-8.8, 5.87, 17.61], [-1.09, 5.38, 29.47], [-6.85, 6.19, 28.9], [-4.8, 5.39, 28.94], [-3.96, 3.37, 28.25], [-2.84, 5.89, 28.04], [-6.21, 4.11, 27.32], [-1.92, 3.8, 27.5], [-6.03, 6.45, 26.81], [-4.12, 4.69, 26.44], [-3.96, 6.94, 25.83], [-1.95, 6.06, 25.84], [-1.01, 4.08, 25.17], [-5.77, 5.19, 24.91], [-3.3, 4.83, 24.29], [-4.8, 3.1, 24.27], [-3.12, 7.17, 23.71], [-1.24, 5.4, 23.32], [-6.86, 6.22, 22.73], [-4.85, 5.33, 22.71], [-3.92, 3.35, 22.07], [-2.87, 5.92, 21.81], [-6.21, 4.09, 21.19], [-1.89, 3.81, 21.19], [-6.02, 6.46, 20.6], [-4.12, 4.7, 20.2], [-3.94, 6.96, 19.6], [-1.9, 6.02, 19.59], [-1.01, 4.05, 19.05], [-5.74, 5.24, 18.77], [-3.27, 4.75, 18.07], [-4.88, 3.2, 18.19], [-2.78, 7.11, 17.62]], "relaxed_positions_A": [[-9.97, 1.92, 6.53], [-9.97, 0.01, 8.09], [-9.97, 1.93, 9.64], [-8.3, 0.93, 12.57], [-9.99, -0.02, 14.11], [-8.24, 0.95, 15.53], [-11.63, 4.8, 6.53], [-11.63, 2.88, 8.09], [-11.63, 4.81, 9.64], [-9.97, 3.8, 12.55], [-11.6, 2.9, 14.15], [-9.83, 3.82, 15.68], [-6.65, 1.92, 6.53], [-6.65, 0.01, 8.09], [-6.65, 1.93, 9.64], [-4.97, 1.03, 12.56], [-6.57, -0.0, 14.06], [-5.02, 0.99, 15.77], [-8.31, 4.8, 6.53], [-8.31, 2.88, 8.09], [-8.31, 4.81, 9.64], [-6.56, 3.84, 12.48], [-8.22, 2.91, 14.01], [-6.63, 3.89, 15.62], [-8.31, -0.95, 6.53], [-9.97, 5.76, 8.09], [-8.31, -0.95, 9.64], [-8.31, 6.71, 12.52], [-9.99, 5.71, 14.04], [-8.31, 6.64, 15.55], [-3.33, 1.92, 6.53], [-3.32, 0.01, 8.09], [-3.32, 1.93, 9.64], [-1.67, 1.06, 12.69], [-3.39, 0.07, 14.12], [-1.75, 0.9, 15.79], [-4.99, 4.8, 6.53], [-4.99, 2.88, 8.09], [-4.98, 4.81, 9.64], [-3.25, 3.85, 12.7], [-4.98, 2.91, 14.15], [-3.36, 3.99, 15.8], [-4.99, -0.95, 6.53], [-6.65, 5.76, 8.09], [-4.98, -0.95, 9.64], [-4.95, 6.79, 12.56], [-6.62, 5.74, 14.01], [-5.09, 6.79, 15.64], [-11.63, -0.95, 6.53], [-0.0, 0.01, 8.09], [-11.63, -0.95, 9.64], [-9.99, -1.91, 12.56], [0.01, 0.08, 14.16], [-9.91, -1.97, 15.7], [-1.67, 4.8, 6.53], [-1.66, 2.88, 8.09], [-1.66, 4.81, 9.64], [-11.65, 0.99, 12.64], [-1.61, 2.92, 14.31], [-11.47, 1.07, 15.75], [-3.33, 7.68, 6.53], [-3.32, 5.76, 8.09], [-3.32, 7.68, 9.64], [-1.65, 6.77, 12.63], [-3.33, 5.81, 14.1], [-1.71, 6.8, 15.67], [-6.09, -0.37, 29.5], [-11.85, 0.43, 28.93], [-9.8, -0.37, 28.97], [-10.62, 6.25, 28.28], [-7.83, 0.14, 28.07], [-11.21, -1.65, 27.35], [-8.57, 6.68, 27.53], [-11.02, 0.69, 26.84], [-9.12, -1.07, 26.47], [-8.95, 1.19, 25.86], [-6.95, 0.3, 25.87], [-7.66, 6.96, 25.2], [-10.76, -0.57, 24.94], [-8.3, -0.92, 24.32], [-11.45, 5.98, 24.3], [-8.11, 1.42, 23.74], [-6.23, -0.35, 23.35], [-11.86, 0.46, 22.76], [-9.83, -0.41, 22.75], [-10.56, 6.23, 22.1], [-7.85, 0.17, 21.83], [-11.19, -1.64, 21.25], [-8.53, 6.72, 21.17], [-11.03, 0.71, 20.64], [-9.12, -1.05, 20.26], [-8.95, 1.2, 19.65], [-6.79, 0.37, 19.44], [-7.57, 7.02, 19.01], [-10.72, -0.47, 18.78], [-8.29, -0.89, 18.23], [-11.52, 6.07, 18.03], [-8.14, 1.49, 17.62], [-0.27, 1.06, 29.5], [-6.04, 1.87, 28.93], [-3.99, 1.07, 28.97], [-4.81, 7.68, 28.28], [-2.02, 1.57, 28.07], [-5.39, -0.21, 27.35], [-2.76, 8.12, 27.53], [-5.21, 2.13, 26.84], [-3.3, 0.37, 26.47], [-3.14, 2.62, 25.86], [-1.13, 1.74, 25.87], [-1.85, 8.39, 25.2], [-4.95, 0.87, 24.94], [-2.48, 0.52, 24.32], [-5.64, 7.42, 24.3], [-2.3, 2.86, 23.74], [-0.42, 1.08, 23.35], [-6.04, 1.9, 22.74], [-4.02, 1.03, 22.73], [-4.77, 7.69, 22.08], [-2.05, 1.59, 21.82], [-5.39, -0.16, 21.19], [-2.74, 8.15, 21.19], [-5.2, 2.09, 20.53], [-3.37, 0.35, 20.08], [-3.15, 2.59, 19.59], [-1.07, 1.73, 19.6], [-1.8, 8.43, 19.07], [-4.85, 0.99, 18.19], [-2.31, 0.46, 17.97], [-5.59, 7.38, 17.89], [-2.09, 2.79, 17.57], [-6.92, 3.94, 29.5], [-12.68, 4.75, 28.93], [-10.63, 3.94, 28.97], [-9.79, 1.93, 28.28], [-8.66, 4.45, 28.07], [-12.04, 2.67, 27.35], [-7.74, 2.36, 27.53], [-11.86, 5.01, 26.84], [-9.95, 3.25, 26.47], [-9.78, 5.5, 25.86], [-7.78, 4.62, 25.87], [-6.83, 2.64, 25.2], [-11.59, 3.75, 24.94], [-9.13, 3.39, 24.32], [-10.62, 1.66, 24.3], [-8.94, 5.73, 23.74], [-7.06, 3.96, 23.35], [-12.69, 4.77, 22.76], [-10.66, 3.9, 22.74], [-9.73, 1.93, 22.09], [-8.69, 4.49, 21.81], [-12.03, 2.67, 21.24], [-7.71, 2.39, 21.18], [-11.85, 5.01, 20.63], [-9.97, 3.26, 20.18], [-9.77, 5.52, 19.63], [-7.74, 4.63, 19.53], [-6.85, 2.65, 18.98], [-11.6, 3.84, 18.74], [-9.24, 3.48, 17.92], [-10.76, 1.71, 18.0], [-8.75, 5.87, 17.6], [-1.1, 5.38, 29.5], [-6.87, 6.19, 28.93], [-4.82, 5.38, 28.97], [-3.98, 3.37, 28.28], [-2.85, 5.89, 28.07], [-6.22, 4.11, 27.35], [-1.93, 3.8, 27.53], [-6.04, 6.45, 26.84], [-4.13, 4.69, 26.47], [-3.97, 6.94, 25.86], [-1.96, 6.06, 25.87], [-1.02, 4.08, 25.2], [-5.78, 5.19, 24.94], [-3.31, 4.83, 24.32], [-4.81, 3.1, 24.3], [-3.13, 7.17, 23.74], [-1.25, 5.4, 23.35], [-6.87, 6.22, 22.75], [-4.85, 5.33, 22.73], [-3.94, 3.34, 22.08], [-2.88, 5.91, 21.81], [-6.22, 4.09, 21.2], [-1.91, 3.8, 21.19], [-6.03, 6.47, 20.62], [-4.13, 4.69, 20.2], [-3.95, 6.96, 19.58], [-1.91, 6.02, 19.62], [-1.03, 4.05, 19.03], [-5.74, 5.26, 18.78], [-3.25, 4.76, 18.07], [-4.9, 3.24, 18.15], [-2.76, 7.08, 17.62]], "largest_force_eV_per_A": 0.013}, "run_times": ["structure search with the learned potential PET-MAD and D3 (194 atoms): 265 s on 16 vCPUs (AMD EPYC).", "r²SCAN+rVV10 relaxation of a slab in our DFT code, 3 runs (66 to 194 atoms): 58 to 1,005 s each on 16 vCPUs (Intel Xeon).", "r²SCAN+rVV10 single point of a slab in our DFT code, 3 runs (66 to 194 atoms): 78 to 793 s each on 16 vCPUs (Intel Xeon)."]}